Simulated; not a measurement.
{"formula": "Ag5Te3", "space_group": "I4/mcm", "property": "relaxed structure and formation energy", "method": {"name": "r²SCAN+rVV10", "program": "dft"}, "notes": ["A learned potential took the relaxation's first steps, and DFT finished it. No distortion of lower symmetry was looked for, except any that an order of spins or orbitals brings, so the crystal may be unstable against one.", "The values with spin–orbit coupling rest on a further run, with no atom moved. All the others leave it out.", "The hull is built from a list of measured and predicted phases of these elements, in the same method. Most of those were relaxed by a learned potential and then loosely by DFT, which in a few left the potential's cell as it was.", "In our tests the cohesive energies of 22 transition metals missed by 0.4 eV per atom on average, and a compound carries its elements' errors in proportion.", "The states at the Fermi level are averaged over about 0.1 eV.", "A label such as Ag1 counts that element's sites, in the structure's order.", "The formation energy is relative to fcc Ag and trigonal Te.", "Our list of phases has no other structure of this formula, so none was compared."], "values": {"formation_energy_eV_per_atom": -0.012, "energy_above_hull_meV_per_atom": 64, "cohesive_energy_eV_per_atom": 2.93, "band_gap_eV": 0.0, "states_at_fermi_level_per_eV_per_atom": 0.15, "unenhanced_sommerfeld_coefficient_mJ_per_K2_per_mol_of_atoms": 0.36, "density_g_per_cm3": 7.86, "volume_Å3_per_atom": 24.36, "magnetic_order": "none", "formation_energy_with_spin_orbit_eV_per_atom": -0.008, "band_gap_with_spin_orbit_eV": 0.0, "states_at_fermi_level_with_spin_orbit_per_eV_per_atom": 0.18, "dimensions_of_bonding": 3, "is_polar": false, "nearest_neighbours_Å": {"Ag–Te": 2.71}, "neighbours": {"Ag1": "2 Te at 2.92 Å and 10 Ag (8 at 2.96 and 2 at 3.46 Å)", "Ag2": "3 Te (2 at 2.71 and 1 at 2.91 Å) and 6 Ag (2 at 2.96, 2 at 3.39 and 2 at 3.46 Å)", "Te1": "4 Ag at 2.91 Å and 2 Te at 3.46 Å", "Te2": "5 Ag (4 at 2.71 and 1 at 2.92 Å)"}, "lowest_mixture_of_other_formulas": [{"formula": "Ag2Te", "space_group": "P2_1/c", "share_of_atoms": 0.938, "formation_energy_eV_per_atom": -0.081, "structure_is_from": "the Materials Project"}, {"formula": "Te", "share_of_atoms": 0.062}], "energy_above_that_mixture_meV_per_atom": 64}, "measured": ["Measured on Ag5Te3 (stützite, P6/mmm): density 8 g/cm³ (measured on natural mineral).", "Measured on Ag5Te3 (stuetzite, P6/mmm): density 8.18 g/cm³ (X-ray cell).", "Measured on Ag5Te3 (stützite, P6/mmm): density 8.18 g/cm³ (calculated from cell, X-ray cell)."], "structure": {"cell": {"a": 10.612, "c": 6.923}, "sites": [["Ag", "4d", 0, 0.5, 0], ["Ag", "16j", 0.2738, 0, 0.25], ["Te", "4a", 0, 0, 0.25], ["Te", "8h", 0.1944, 0.6944, 0]], "relaxed_in": "r²SCAN+rVV10", "before_relaxation": {"source": "a calculated one from the Alexandria database", "space_group": "I4/mcm", "cell": {"a": 10.944, "c": 6.843}, "sites": [["Ag", "4d", 0, 0.5, 0], ["Ag", "16j", 0.2702, 0, 0.25], ["Te", "4a", 0, 0, 0.25], ["Te", "8h", 0.1915, 0.6915, 0]]}}, "notes_on_the_results": {"notes": ["Through its 2 Te, Ag1 shares corners with 8 Ag (Ag–Te–Ag 63°). Through its 3 Te, Ag2 shares corners with 11 Ag (Ag–Te–Ag 63 to 180°).", "The relaxed crystal is itself among the listed phases, one from Alexandria.", "No lower state came from starting with parallel spins.", "Its electrons could fill whole bands, but these overlap the next by at least 1.06 eV."], "on_the_method": {"known_error": "On compounds with a large volume per atom in our tests, it missed measured formation enthalpies by 0.06 eV per atom and volumes by 1.7% on average. Its competing phases and elements may have used any of our builds. Put on one zero, their energies agreed within 0.13 meV per atom in nine of ten, but about one magnetic run in fifty ended in another state."}}, "run_times": {"relaxation_and_ground_state": ["The learned potential PET-MAD, first guess at the structure, which DFT may not use (16 atoms): 17 s on 4 vCPUs (AMD EPYC).", "r²SCAN+rVV10 single point, 3 runs (16 atoms): from 9 s (96 k-points, light settings) to 35 s (96 k-points, spin-polarised, light settings) on 4 vCPUs, summing to 70 s.", "r²SCAN+rVV10 single point, 2 runs (16 atoms): 8 s (96 k-points, spin-polarised, light settings) and 13 s (256 k-points) on 16 vCPUs.", "r²SCAN+rVV10 relaxation, 2 runs (16 atoms): 25 s (96 k-points, 6 steps) and 1.9 min (256 k-points, 7 steps) on 4 vCPUs (Intel Xeon 6975P-C).", "r²SCAN+rVV10 single point with band energies (16 atoms, 108 k-points, bands at 81 k-points): 34 s on 4 vCPUs (Intel Xeon 6975P-C).", "r²SCAN+rVV10 single point with density of states (16 atoms, 45 k-points, 360-point k-mesh for the density of states): 16 s on 4 vCPUs (AMD EPYC 9R45).", "r²SCAN+rVV10+SOC single point with density of states (16 atoms, 45 k-points, 360-point k-mesh for the density of states): 4 s on one H100 GPU.", "Together these used 24 vCPU-minutes and 4 s of an H100."]}}